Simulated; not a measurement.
{"film": "amorphous In–Zn oxide (In:Zn = 1:3)", "defect": "one H in an oxygen vacancy", "method": "Plane-wave PAW DFT in VASP 6.6.1, with the potentials In_d, Ga_d_GW, Zn, O and H, at 450 eV, in a periodic amorphous cell of about 72 metal atoms, made self-consistent at the one k-point (¼, ¼, ¼). Each run begins with a rough one in PBEsol, which in a charged cell gives a BRMIX warning, as it starts from neutral atoms. Every run is a single point at a structure that r²SCAN relaxed in our DFT code, in a cell that a learned potential had quenched. A defect's structure is a minimum from a search about one site. It needn't be the lowest there, nor its charge the stable one. The cell has one defect for about 100 O, and a uniform background cancels any charge. Its O are matched to the perfect film's by the least movement, which also names any vacant site, and a distance from the defect is from the nearest of that site and its H. r²SCAN and LAK are meta-GGAs, and HSE06 is a screened hybrid. A quadrupole coupling, as NMR sees it, is C_Q = eQV_zz/h, where V_zz is the largest principal value in size of the electric field gradient at the nucleus, with the atoms at rest and no spin. η is that tensor's asymmetry, from 0 to 1, and near 1 the sign of C_Q means little. Q is 2.85783 for ²H, −25.58 for ¹⁷O, 772 for ¹¹⁵In, 107 for ⁷¹Ga and 122 for ⁶⁷Zn, in mb (Pyykkö, Mol. Phys. 116, 1328, 2018), the last good to 8%. The cores are frozen, so their polarisation is left out. The atoms described are any H, any hydroxyl's O, the nearest metal to any H on metal and, where electrons are trapped, the nearby metal or pair of metals whose spheres gain most s electrons in r²SCAN. Beside an H, those must also match the metals that hold the electrons in our DFT code. If that leaves no O or no metal, the most changed one is added, which is that within 4 Å whose 1s level the defect moves most, up or down. In, Ga and Zn count as bonded to O within 2.65, 2.35 and 2.5 Å, and to H within 2.45, 2.2 and 2.25, and H to O within 1.3.", "film's_making": "The film is modelled by 7 cubic, periodic and stoichiometric cells of 153 atoms, with no surface and no hydrogen of their own. A learned potential cooled each from a melt, at 30 K/ps from 1,900 to 700 K, at no pressure. Most compositions were cooled more slowly, but those like this one then tend to crystallise. 3 more of this film's cells were dropped for beginning to crystallise. r²SCAN relaxed the cells to zero pressure, though a cube keeps a shear stress of about 1 GPa, and aged them: it put a vacancy (neutral, and +2) or a proton at each O, or a hydride beside each metal atom, relaxed, undid that and relaxed again, and kept any form that was over 0.04 eV lower with no O–O or metal–metal bond. A wider search can still find lower ones. A sputtered or ALD film isn't made so, and its structure may differ.", "known_errors": "Against PySCF's r²SCAN with all electrons in 11 small molecules, the gradients at In, Ga and Zn were on average 10 to 12% too small with the usual potentials, and 2 to 4% with semicore ones, which free the next s and p shells. With either they were about 4% too small at O, and 3% too large at H. In four cells of amorphous InGaZnO₄, semicore potentials raised In's by 10%, Ga's by 9% and Zn's by 4%. No value here is corrected for that. In five defects' cells with the usual potentials, a cutoff of 600 eV or four k-points moved an element's in r²SCAN by under 1% on average. No larger cell was tried, and no second code has repeated a film.", "lab_check": "Against seven measured couplings of Zn, Ga and O in crystalline oxides and hydroxides, r²SCAN's median miss was 20%, which misses our bar of 15%, LAK's 20% and HSE06's 18%. r²SCAN's were 20 to 26% too small at three Ga, 43% at the one Zn, and up to 17% too large at three O. With semicore potentials, which we tried afterwards, its median miss was 18%. We found none at In or H, or in a film.", "series": "Quadrupole couplings: single H atoms in oxygen vacancies in amorphous In–Zn oxide (In:Zn = 1:3)", "cell": {"name": "cell 1, site 89", "atoms_with_no_defect": "In18 Zn54 O81", "side_Å": 12.35, "film's_density_g/cm³": 6.03}, "charge": "+1", "hydrogen_is": "H on metal", "metals_about_the_vacant_site_in_the_perfect_film": "InZn3", "atoms_within_4_Å_of_the_defect_or_described_below,_by_their_numbers_in_this_cell,_xyz_in_Å": "the vacant site: 0.12 -1.32 0.49; H 152: 0.00 0.00 0.00; Zn 67: -1.61 -0.10 0.00; Zn 63: 1.41 -0.33 0.82; O 139: 1.58 -2.19 0.08; In 9: -0.02 -2.27 -1.37; Zn 52: 1.29 -2.93 1.99; Zn 39: 1.42 1.17 -1.79; O 78: 0.80 -0.58 -2.47; Zn 30: -1.24 2.34 -0.42; O 91: 2.53 0.90 -0.19; O 125: -2.12 -1.66 -1.06; O 120: -0.80 2.10 1.61; O 73: -2.33 -0.57 1.72; O 144: -2.35 1.07 -1.43; O 105: 0.10 -2.21 3.37; O 98: 0.34 2.68 -1.47; Zn 58: -1.77 -2.17 2.75; O 142: 1.70 0.23 2.64; O 95: 0.28 -4.49 1.57; Zn 49: 0.84 2.05 2.67; O 147: -1.04 -4.21 -1.04; Zn 50: -1.59 -4.56 0.77; Zn 32: -2.03 1.07 2.88; Zn 53: 3.48 -3.13 0.40; O 115: -2.95 -3.41 1.66; Zn 64: 2.79 -0.81 -2.73", "nuclei": [{"nucleus": "²H of atom 152", "is": "an H on metal", "neighbours_(and_how_many_O_each_metal_has)": "Zn at 1.61 Å (3 O), Zn at 1.66 Å (3 O); nearest O at 2.66 and 2.69 Å", "C_Q_MHz": {"r²SCAN": 0.09, "LAK": 0.092, "HSE06": 0.093}, "η": {"r²SCAN": 0.09, "LAK": 0.09, "HSE06": 0.1}}, {"nucleus": "¹⁷O of atom 139", "is": "the most changed O within 4 Å", "neighbours_(and_how_many_O_each_metal_has)": "Zn at 2.01 Å (3 O), Zn at 2.07 Å (4 O), Zn at 2.15 Å (4 O), In at 2.16 Å (5 O)", "from_the_defect_Å": 1.75, "in_the_perfect_film": "Zn at 2.00 Å (4 O), Zn at 2.02 Å (4 O), Zn at 2.13 Å (4 O), In at 2.16 Å (5 O)", "moved_from_there_Å": 1.54, "in_the_perfect_film_in_r²SCAN": {"C_Q_MHz": 1.84, "η": 0.97}, "C_Q_MHz": {"r²SCAN": 3.09, "LAK": 2.98, "HSE06": 3.22}, "η": {"r²SCAN": 0.65, "LAK": 0.61, "HSE06": 0.7}}, {"nucleus": "⁶⁷Zn of atom 67", "is": "the nearest metal to an H on metal", "neighbours": "O at 1.92, 1.95 and 1.99 Å; H at 1.61 Å; nearest metal Zn at 2.50 Å", "from_the_defect_Å": 1.61, "in_the_perfect_film": "O at 1.94, 1.96, 1.98 and 2.03 Å; nearest metal Zn at 2.62 Å", "moved_from_there_Å": 0.21, "in_the_perfect_film_in_r²SCAN": {"C_Q_MHz": -15.4, "η": 0.5}, "C_Q_MHz": {"r²SCAN": 14.2, "LAK": 14.5, "HSE06": 14.6}, "η": {"r²SCAN": 0.73, "LAK": 0.7, "HSE06": 0.71}}], "other_atoms_within_4_Å": {"columns": "the atom (and its neighbours), its distance from the defect in Å, C_Q in MHz in the perfect film in r²SCAN, the same here in r²SCAN, LAK and HSE06, and η here in r²SCAN", "rows": ["Zn 63 (3 O and 1 H, was 4 O) 1.66 25.2 15.0 15.0 15.2 0.55", "In 9 (5 O) 2.09 218 113 111 118 0.41", "Zn 52 (4 O) 2.49 -15.2 18.5 18.9 18.9 0.96", "Zn 39 (4 O) 2.57 -10.9 18.9 19.3 19.2 0.93", "O 78 (InZn3) 2.66 3.14 2.95 2.82 3.05 0.38", "Zn 30 (4 O) 2.68 12.3 14.7 15.1 15.2 0.45", "O 91 (Zn4) 2.69 -1.01 1.46 1.35 1.56 0.32", "O 125 (In3Zn2, was In2Zn2) 2.74 -1.49 -2.51 -2.46 -2.68 0.34", "O 120 (InZn3, was Zn4) 2.77 -2.26 4.11 3.94 4.15 0.15", "O 73 (InZn3) 2.84 3.29 2.89 2.72 3.02 0.22", "O 144 (InZn3) 2.95 5.18 5.22 4.84 5.47 0.77", "O 105 (InZn3) 3.01 -2.96 -1.90 -1.85 -1.98 0.63", "O 98 (InZn3) 3.07 1.77 1.87 1.75 2.00 0.80", "Zn 58 (4 O) 3.08 15.2 14.2 14.4 14.4 0.78", "O 142 (InZn3) 3.09 2.77 2.24 2.23 2.26 0.72", "O 95 (Zn4) 3.35 2.06 -2.22 -2.16 -2.27 0.35", "Zn 49 (4 O) 3.47 17.0 -17.6 -17.9 -18.6 0.56", "O 147 (In2Zn2) 3.47 -2.06 -1.97 -1.86 -2.06 0.59", "Zn 50 (4 O) 3.67 23.1 23.8 24.4 24.2 0.73", "Zn 32 (4 O) 3.68 16.9 -14.1 -14.3 -14.8 0.61", "Zn 53 (4 O) 3.82 15.9 -24.4 -24.8 -25.3 0.35", "O 115 (InZn3) 3.89 2.26 2.59 2.46 2.66 0.28", "Zn 64 (4 O) 3.99 16.6 27.5 28.0 27.7 0.58"]}, "run_times": ["r²SCAN ground state, with core levels and field gradients, in VASP, 2 runs (153 atoms): 382 to 464 s each on 16 vCPUs (AMD EPYC).", "LAK ground state, with core levels and field gradients, in VASP (153 atoms): 630 s on 16 vCPUs (Intel Xeon).", "HSE06 ground state, with core levels and field gradients, in VASP (153 atoms): 1,711 s on 16 vCPUs (Intel Xeon)."]}